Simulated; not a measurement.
{"material": "amorphous Lu₂O₃ on GaN", "family": "amorphous insulators on GaN and silicon carbide", "design": {"channel": "GaN", "host": "Lu", "guest": null, "share": 0.3, "nitrogen": 0}, "what": "one periodic stack of amorphous Lu₂O₃ and GaN(0001), with two interfaces", "formula": "Ga120Lu42H18N120O72", "method": "Quenched from the melt with the learned potential PET-MAD, and partly relaxed in r²SCAN with the channel's inner planes held. The barriers use this stack's line-up, HSE06 edges for the channel, and dielectric-dependent PBE0 edges for the vibrating glass. The channel is two mirrored halves, whose backs are capped with hydrogen and face each other across a gap.", "check_against_measurements": {"summary": "Barriers for holes were compared with 18 photoemission values from three groups, mostly of simple oxides on GaN. A change of insulator within one group's values was 0.63 eV off, against 1.03 eV for predicting no change, but among the metal oxides alone it was hardly better than predicting no change. Barriers for electrons failed the same check (1.6 eV off, no better than no change), and oxynitrides, the interface's own dipole and the other properties are unchecked.", "properties": {"barrier for holes": {"bar": "missed, with an error in a change of 0.63 eV, where 0.5 was allowed and predicting no change gives 1.03", "least_change_taken_as_resolved": "0.65 eV"}}, "failed": {"barrier for electrons": "an error in a change of 1.63 eV, against a bar of 0.50 and 1.60 for predicting no change"}}, "known_limit": "Against 12 measured cases on GaN and SiC, ten of this method's conduction edges were within about 0.8 eV, as often high as low. MgO's was about 3 eV too low, and that of an oxide of Al and Ti 1.5 eV too high. So a change in the barrier for electrons between insulators was no better than predicting none.", "caveats": ["By our own rule, a cell is partly crystallised if its cations' strongest Bragg peak is over half a perfect crystal's. Glassy ones have 0.15 to 0.4 of it, and some lie between.", "The hybrid's gaps of these glasses can miss those of real films by about 2 eV either way. Silica's is 9.9 eV against a measured 8.9 (Afanas'ev and Stesmans, 2000), and MgO's barriers on GaN are 2.3 eV for holes and 0.1 for electrons, against a measured 1.2 and 2.8 (Supardan and colleagues, 2019)."], "quench_ps": 14.1, "partly_crystallised": false, "strongest_bragg_peak_of_the_cations": 0.271, "barriers_ev": {"electrons": 0.672, "holes": 1.668}, "r2scan_gap_at_one_k_point_ev": 2.396, "largest_force_left_ev_angstrom": 0.054, "structure_from_learned_potential": {"lattice_angstrom": [[9.567, 5.524, 0.0], [-9.567, 5.524, 0.0], [0.0, 0.0, 45.149]], "sites_fractional": [["Ga", 0.999, 0.5004, 0.6208], ["Ga", 0.161, 0.8321, 0.6188], ["Ga", 0.9983, 0.0016, 0.6214], ["Ga", 0.1621, 0.331, 0.6213], ["Ga", 0.3322, 0.6694, 0.6212], ["Ga", 0.3322, 0.1645, 0.622], ["Ga", 0.4971, 0.4986, 0.6241], ["Ga", 0.6646, 0.8321, 0.6197], ["Ga", 0.4959, 0.9974, 0.6179], ["Ga", 0.6651, 0.334, 0.6193], ["Ga", 0.8302, 0.6664, 0.6222], ["Ga", 0.8266, 0.1634, 0.6204], ["N", 0.1653, 0.6659, 0.6065], ["N", 0.3292, 0.999, 0.6059], ["N", 0.1659, 0.167, 0.6076], ["N", 0.3308, 0.4986, 0.6086], ["N", 0.4985, 0.8317, 0.6058], ["N", 0.496, 0.3335, 0.6077], ["N", 0.6625, 0.662, 0.6077], ["N", 0.8319, 0.0002, 0.6066], ["N", 0.6627, 0.1663, 0.6058], ["N", 0.8331, 0.5025, 0.6071], ["N", 0.9928, 0.8328, 0.6068], ["N", 0.9968, 0.3317, 0.6073], ["Ga", 0.1669, 0.6663, 0.5636], ["Ga", 0.3328, 0.0004, 0.5632], ["Ga", 0.1667, 0.1667, 0.5642], ["Ga", 0.3336, 0.4998, 0.5646], ["Ga", 0.4998, 0.8327, 0.5631], ["Ga", 0.4989, 0.3336, 0.5643], ["Ga", 0.6659, 0.6652, 0.5643], ["Ga", 0.8335, 0.0002, 0.5637], ["Ga", 0.6666, 0.1669, 0.5631], ["Ga", 0.8338, 0.501, 0.5638], ["Ga", 0.9983, 0.8331, 0.5637], ["Ga", 0.9998, 0.3332, 0.5639], ["N", 0.0, 0.5, 0.5497], ["N", 0.1667, 0.8333, 0.5497], ["N", 0.0, 0.0, 0.5497], ["N", 0.1667, 0.3333, 0.5497], ["N", 0.3333, 0.6667, 0.5497], ["N", 0.3333, 0.1667, 0.5497], ["N", 0.5, 0.5, 0.5497], ["N", 0.6667, 0.8333, 0.5497], ["N", 0.5, 0.0, 0.5497], ["N", 0.6667, 0.3333, 0.5497], ["N", 0.8333, 0.6667, 0.5497], ["N", 0.8333, 0.1667, 0.5497], ["Ga", 0.0, 0.5, 0.5064], ["Ga", 0.1667, 0.8333, 0.5064], ["Ga", 0.0, 0.0, 0.5064], ["Ga", 0.1667, 0.3333, 0.5064], ["Ga", 0.3333, 0.6667, 0.5064], ["Ga", 0.3333, 0.1667, 0.5064], ["Ga", 0.5, 0.5, 0.5064], ["Ga", 0.6667, 0.8333, 0.5064], ["Ga", 0.5, 0.0, 0.5064], ["Ga", 0.6667, 0.3333, 0.5064], ["Ga", 0.8333, 0.6667, 0.5064], ["Ga", 0.8333, 0.1667, 0.5064], ["N", 0.1667, 0.6667, 0.4922], ["N", 0.3333, 1.0, 0.4922], ["N", 0.1667, 0.1667, 0.4922], ["N", 0.3333, 0.5, 0.4922], ["N", 0.5, 0.8333, 0.4922], ["N", 0.5, 0.3333, 0.4922], ["N", 0.6667, 0.6667, 0.4922], ["N", 0.8333, 1.0, 0.4922], ["N", 0.6667, 0.1667, 0.4922], ["N", 0.8333, 0.5, 0.4922], ["N", 0.0, 0.8333, 0.4922], ["N", 1.0, 0.3333, 0.4922], ["Ga", 0.1667, 0.6667, 0.4489], ["Ga", 0.3333, 1.0, 0.4489], ["Ga", 0.1667, 0.1667, 0.4489], ["Ga", 0.3333, 0.5, 0.4489], ["Ga", 0.5, 0.8333, 0.4489], ["Ga", 0.5, 0.3333, 0.4489], ["Ga", 0.6667, 0.6667, 0.4489], ["Ga", 0.8333, 1.0, 0.4489], ["Ga", 0.6667, 0.1667, 0.4489], ["Ga", 0.8333, 0.5, 0.4489], ["Ga", 0.0, 0.8333, 0.4489], ["Ga", 1.0, 0.3333, 0.4489], ["N", 0.0, 0.5, 0.4347], ["N", 0.1667, 0.8333, 0.4347], ["N", 0.0, 0.0, 0.4347], ["N", 0.1667, 0.3333, 0.4347], ["N", 0.3333, 0.6667, 0.4347], ["N", 0.3333, 0.1667, 0.4347], ["N", 0.5, 0.5, 0.4347], ["N", 0.6667, 0.8333, 0.4347], ["N", 0.5, 0.0, 0.4347], ["N", 0.6667, 0.3333, 0.4347], ["N", 0.8333, 0.6667, 0.4347], ["N", 0.8333, 0.1667, 0.4347], ["Ga", 0.0, 0.5, 0.3913], ["Ga", 0.1667, 0.8333, 0.3913], ["Ga", 0.0, 0.0, 0.3913], ["Ga", 0.1667, 0.3333, 0.3913], ["Ga", 0.3333, 0.6667, 0.3913], ["Ga", 0.3333, 0.1667, 0.3913], ["Ga", 0.5, 0.5, 0.3913], ["Ga", 0.6667, 0.8333, 0.3913], ["Ga", 0.5, 0.0, 0.3913], ["Ga", 0.6667, 0.3333, 0.3913], ["Ga", 0.8333, 0.6667, 0.3913], ["Ga", 0.8333, 0.1667, 0.3913], ["N", 0.1667, 0.6667, 0.3772], ["N", 0.3333, 1.0, 0.3772], ["N", 0.1667, 0.1667, 0.3772], ["N", 0.3333, 0.5, 0.3772], ["N", 0.5, 0.8333, 0.3772], ["N", 0.5, 0.3333, 0.3772], ["N", 0.6667, 0.6667, 0.3772], ["N", 0.8333, 1.0, 0.3772], ["N", 0.6667, 0.1667, 0.3772], ["N", 0.8333, 0.5, 0.3772], ["N", 0.0, 0.8333, 0.3772], ["N", 1.0, 0.3333, 0.3772], ["H", 0.3333, 1.0, 0.3546], ["H", 0.1667, 0.1667, 0.3546], ["H", 0.3333, 0.5, 0.3546], ["H", 0.5, 0.8333, 0.3546], ["H", 0.6667, 0.6667, 0.3546], ["H", 0.6667, 0.1667, 0.3546], ["H", 0.8333, 0.5, 0.3546], ["H", 0.0, 0.8333, 0.3546], ["H", 1.0, 0.3333, 0.3546], ["Ga", 0.0055, 0.5024, 0.0004], ["Ga", 0.1701, 0.8378, 0.999], ["Ga", 0.0002, 0.005, 0.0006], ["Ga", 0.1707, 0.335, 0.0012], ["Ga", 0.3377, 0.6681, 0.0], ["Ga", 0.3354, 0.1708, 0.0026], ["Ga", 0.5045, 0.5041, 0.999], ["Ga", 0.6704, 0.8364, 0.0008], ["Ga", 0.5029, 0.0013, 1.0], ["Ga", 0.6698, 0.3375, 0.0024], ["Ga", 0.8389, 0.6688, 0.0], ["Ga", 0.8328, 0.1687, 0.9995], ["N", 0.1711, 0.6718, 0.0138], ["N", 0.336, 0.0012, 0.0143], ["N", 0.168, 0.1684, 0.0157], ["N", 0.3378, 0.5026, 0.0146], ["N", 0.5022, 0.835, 0.0142], ["N", 0.5027, 0.3389, 0.015], ["N", 0.6715, 0.6692, 0.0141], ["N", 0.8345, 0.0037, 0.0149], ["N", 0.6678, 0.1686, 0.0148], ["N", 0.839, 0.5032, 0.0149], ["N", 0.0037, 0.8375, 0.0136], ["N", 0.0015, 0.3343, 0.0141], ["Ga", 0.1674, 0.6676, 0.0572], ["Ga", 0.3336, 0.9995, 0.0575], ["Ga", 0.1665, 0.1668, 0.0582], ["Ga", 0.3343, 0.5004, 0.0575], ["Ga", 0.5002, 0.8335, 0.0574], ["Ga", 0.5004, 0.3347, 0.0579], ["Ga", 0.6672, 0.6667, 0.0572], ["Ga", 0.8336, 0.0007, 0.0576], ["Ga", 0.667, 0.1665, 0.0577], ["Ga", 0.8345, 0.5008, 0.0578], ["Ga", 0.0007, 0.8339, 0.0571], ["Ga", 0.9999, 0.3332, 0.0573], ["N", 0.0, 0.5, 0.0717], ["N", 0.1667, 0.8333, 0.0717], ["N", 0.0, 0.0, 0.0717], ["N", 0.1667, 0.3333, 0.0717], ["N", 0.3333, 0.6667, 0.0717], ["N", 0.3333, 0.1667, 0.0717], ["N", 0.5, 0.5, 0.0717], ["N", 0.6667, 0.8333, 0.0717], ["N", 0.5, 0.0, 0.0717], ["N", 0.6667, 0.3333, 0.0717], ["N", 0.8333, 0.6667, 0.0717], ["N", 0.8333, 0.1667, 0.0717], ["Ga", 0.0, 0.5, 0.115], ["Ga", 0.1667, 0.8333, 0.115], ["Ga", 0.0, 0.0, 0.115], ["Ga", 0.1667, 0.3333, 0.115], ["Ga", 0.3333, 0.6667, 0.115], ["Ga", 0.3333, 0.1667, 0.115], ["Ga", 0.5, 0.5, 0.115], ["Ga", 0.6667, 0.8333, 0.115], ["Ga", 0.5, 0.0, 0.115], ["Ga", 0.6667, 0.3333, 0.115], ["Ga", 0.8333, 0.6667, 0.115], ["Ga", 0.8333, 0.1667, 0.115], ["N", 0.1667, 0.6667, 0.1292], ["N", 0.3333, 1.0, 0.1292], ["N", 0.1667, 0.1667, 0.1292], ["N", 0.3333, 0.5, 0.1292], ["N", 0.5, 0.8333, 0.1292], ["N", 0.5, 0.3333, 0.1292], ["N", 0.6667, 0.6667, 0.1292], ["N", 0.8333, 1.0, 0.1292], ["N", 0.6667, 0.1667, 0.1292], ["N", 0.8333, 0.5, 0.1292], ["N", 0.0, 0.8333, 0.1292], ["N", 1.0, 0.3333, 0.1292], ["Ga", 0.1667, 0.6667, 0.1726], ["Ga", 0.3333, 1.0, 0.1726], ["Ga", 0.1667, 0.1667, 0.1726], ["Ga", 0.3333, 0.5, 0.1726], ["Ga", 0.5, 0.8333, 0.1726], ["Ga", 0.5, 0.3333, 0.1726], ["Ga", 0.6667, 0.6667, 0.1726], ["Ga", 0.8333, 1.0, 0.1726], ["Ga", 0.6667, 0.1667, 0.1726], ["Ga", 0.8333, 0.5, 0.1726], ["Ga", 0.0, 0.8333, 0.1726], ["Ga", 1.0, 0.3333, 0.1726], ["N", 0.0, 0.5, 0.1867], ["N", 0.1667, 0.8333, 0.1867], ["N", 0.0, 0.0, 0.1867], ["N", 0.1667, 0.3333, 0.1867], ["N", 0.3333, 0.6667, 0.1867], ["N", 0.3333, 0.1667, 0.1867], ["N", 0.5, 0.5, 0.1867], ["N", 0.6667, 0.8333, 0.1867], ["N", 0.5, 0.0, 0.1867], ["N", 0.6667, 0.3333, 0.1867], ["N", 0.8333, 0.6667, 0.1867], ["N", 0.8333, 0.1667, 0.1867], ["Ga", 0.0, 0.5, 0.2301], ["Ga", 0.1667, 0.8333, 0.2301], ["Ga", 0.0, 0.0, 0.2301], ["Ga", 0.1667, 0.3333, 0.2301], ["Ga", 0.3333, 0.6667, 0.2301], ["Ga", 0.3333, 0.1667, 0.2301], ["Ga", 0.5, 0.5, 0.2301], ["Ga", 0.6667, 0.8333, 0.2301], ["Ga", 0.5, 0.0, 0.2301], ["Ga", 0.6667, 0.3333, 0.2301], ["Ga", 0.8333, 0.6667, 0.2301], ["Ga", 0.8333, 0.1667, 0.2301], ["N", 0.1667, 0.6667, 0.2443], ["N", 0.3333, 1.0, 0.2443], ["N", 0.1667, 0.1667, 0.2443], ["N", 0.3333, 0.5, 0.2443], ["N", 0.5, 0.8333, 0.2443], ["N", 0.5, 0.3333, 0.2443], ["N", 0.6667, 0.6667, 0.2443], ["N", 0.8333, 1.0, 0.2443], ["N", 0.6667, 0.1667, 0.2443], ["N", 0.8333, 0.5, 0.2443], ["N", 0.0, 0.8333, 0.2443], ["N", 1.0, 0.3333, 0.2443], ["H", 0.3333, 1.0, 0.2669], ["H", 0.1667, 0.1667, 0.2669], ["H", 0.3333, 0.5, 0.2669], ["H", 0.5, 0.8333, 0.2669], ["H", 0.6667, 0.6667, 0.2669], ["H", 0.6667, 0.1667, 0.2669], ["H", 0.8333, 0.5, 0.2669], ["H", 0.0, 0.8333, 0.2669], ["H", 1.0, 0.3333, 0.2669], ["Lu", 0.0058, 0.1967, 0.934], ["Lu", 0.5747, 0.9607, 0.8064], ["O", 0.001, 0.5008, 0.6617], ["O", 0.5731, 0.2801, 0.7206], ["Lu", 0.4929, 0.7781, 0.8792], ["O", 0.3218, 0.1438, 0.6627], ["O", 0.9311, 0.2661, 0.7766], ["O", 0.7002, 0.8761, 0.7191], ["Lu", 0.509, 0.178, 0.9389], ["Lu", 0.0142, 0.6677, 0.6887], ["Lu", 0.3773, 0.553, 0.8123], ["O", 0.6857, 0.8244, 0.8992], ["Lu", 0.8703, 0.6456, 0.7537], ["Lu", 0.2649, 0.1253, 0.8139], ["Lu", 0.2337, 0.662, 0.746], ["O", 0.2585, 0.0674, 0.7229], ["O", 0.4162, 0.6764, 0.7207], ["O", 0.513, 0.9648, 0.8951], ["Lu", 0.321, 0.5067, 0.6876], ["O", 0.138, 0.1757, 0.7841], ["O", 0.1516, 0.3258, 0.664], ["O", 0.1754, 0.8472, 0.9566], ["O", 0.6308, 0.1054, 0.7689], ["O", 0.886, 0.7982, 0.8519], ["Lu", 0.4519, 0.3571, 0.7448], ["O", 0.4355, 0.4608, 0.896], ["O", 0.8354, 0.1185, 0.8978], ["O", 0.1419, 0.3576, 0.9022], ["O", 0.8019, 0.209, 0.717], ["O", 0.3394, 0.1693, 0.9622], ["Lu", 0.8979, 0.9761, 0.8746], ["O", 0.1842, 0.5112, 0.787], ["Lu", 0.8385, 0.8564, 0.687], ["O", 0.4002, 0.4962, 0.7681], ["O", 0.4341, 0.2703, 0.8469], ["O", 0.6012, 0.1196, 0.8382], ["O", 0.6692, 0.8304, 0.6601], ["O", 0.4619, 0.7599, 0.8329], ["O", 0.0155, 0.5153, 0.9595], ["Lu", 0.4124, 0.0379, 0.7538], ["O", 0.597, 0.581, 0.8143], ["Lu", 0.745, 0.3122, 0.748], ["Lu", 0.669, 0.9906, 0.9324], ["Lu", 0.4314, 0.0702, 0.8685], ["O", 0.4864, 0.9898, 0.714], ["O", 0.7584, 0.5812, 0.9025], ["O", 0.1292, 0.4656, 0.7196], ["Lu", 0.9783, 0.4693, 0.802], ["O", 0.5124, 0.5253, 0.958], ["O", 0.0122, 0.57, 0.9001], ["Lu", 0.1719, 0.0224, 0.9371], ["Lu", 0.7686, 0.8006, 0.8143], ["O", 0.4532, 0.2378, 0.7821], ["O", 0.8522, 0.5014, 0.7178], ["Lu", 0.7942, 0.0569, 0.7479], ["O", 0.3485, 0.6794, 0.6618], ["O", 0.2906, 0.3389, 0.7182], ["O", 0.7824, 0.4543, 0.7837], ["Lu", 0.1809, 0.6798, 0.9354], ["Lu", 0.1451, 0.3368, 0.7542], ["Lu", 0.6067, 0.3926, 0.8132], ["Lu", 0.0714, 0.9823, 0.7518], ["O", 0.3769, 0.8442, 0.7785], ["O", 0.8254, 0.162, 0.9586], ["O", 0.8086, 0.1687, 0.6607], ["O", 0.073, 0.0803, 0.9038], ["O", 0.4877, 0.9888, 0.6589], ["O", 0.9996, 0.0129, 0.6626], ["Lu", 0.8373, 0.486, 0.9353], ["Lu", 0.3296, 0.4919, 0.9334], ["O", 0.9507, 0.3367, 0.8425], ["O", 0.3538, 0.1451, 0.9032], ["O", 0.8248, 0.6657, 0.665], ["O", 0.84, 0.6579, 0.959], ["O", 0.3013, 0.6458, 0.8991], ["O", 0.6638, 0.3372, 0.66], ["Lu", 0.1301, 0.4957, 0.8708], ["O", 0.6421, 0.5616, 0.7342], ["O", 0.1995, 0.7768, 0.7148], ["O", 0.1045, 0.1137, 0.8451], ["O", 0.0734, 0.6259, 0.8373], ["Lu", 0.0111, 0.2031, 0.8188], ["O", 0.1415, 0.8269, 0.6587], ["Lu", 0.3053, 0.961, 0.6864], ["O", 0.8962, 0.8228, 0.7788], ["Lu", 0.9137, 0.6327, 0.8662], ["O", 0.6587, 0.2791, 0.9015], ["O", 0.0112, 0.0284, 0.9603], ["O", 0.0062, 0.1173, 0.7276], ["Lu", 0.2017, 0.7992, 0.807], ["O", 0.0572, 0.6567, 0.773], ["Lu", 0.6365, 0.1658, 0.6846], ["Lu", 0.5849, 0.4088, 0.8826], ["O", 0.1783, 0.3352, 0.9608], ["O", 0.3308, 0.6582, 0.9592], ["Lu", 0.5752, 0.7004, 0.7493], ["O", 0.8136, 0.0132, 0.8323], ["O", 0.6692, 0.3438, 0.9618], ["O", 0.2161, 0.9677, 0.7811], ["O", 0.2332, 0.4046, 0.8422], ["Lu", 0.9743, 0.3294, 0.6861], ["Lu", 0.6892, 0.6851, 0.9353], ["Lu", 0.1736, 0.161, 0.6894], ["O", 0.9563, 0.8072, 0.7193], ["Lu", 0.2463, 0.2625, 0.8781], ["O", 0.5165, 0.012, 0.9589], ["Lu", 0.5197, 0.8396, 0.6874], ["Lu", 0.6635, 0.4821, 0.689], ["O", 0.7474, 0.4426, 0.8494], ["Lu", 0.7659, 0.2223, 0.8681], ["O", 0.6791, 0.8427, 0.9602], ["O", 0.494, 0.4949, 0.6662], ["O", 0.2749, 0.9589, 0.839], ["O", 0.6696, 0.8704, 0.7804]]}, "structure_after_r2scan": {"lattice_angstrom": [[9.567, 5.524, 0.0], [-9.567, 5.524, 0.0], [0.0, 0.0, 45.149]], "sites_fractional": [["Ga", 0.0008, 0.5004, 0.6205], ["Ga", 0.1635, 0.8322, 0.619], ["Ga", 0.9994, 0.0003, 0.6209], ["Ga", 0.163, 0.3299, 0.6213], ["Ga", 0.3339, 0.6681, 0.6214], ["Ga", 0.3333, 0.1636, 0.6221], ["Ga", 0.4996, 0.4981, 0.6241], ["Ga", 0.6672, 0.8324, 0.6201], ["Ga", 0.4976, 0.9964, 0.6181], ["Ga", 0.6662, 0.3327, 0.6193], ["Ga", 0.832, 0.6658, 0.6223], ["Ga", 0.8297, 0.1641, 0.6202], ["N", 0.1676, 0.6661, 0.6065], ["N", 0.3314, 0.9989, 0.606], ["N", 0.1674, 0.1665, 0.6075], ["N", 0.3325, 0.4975, 0.6087], ["N", 0.5003, 0.8307, 0.606], ["N", 0.4974, 0.3327, 0.6077], ["N", 0.6646, 0.6621, 0.6078], ["N", 0.8335, 0.0, 0.6065], ["N", 0.6642, 0.1654, 0.6058], ["N", 0.8341, 0.5017, 0.6071], ["N", 0.9949, 0.8317, 0.6068], ["N", 0.9992, 0.3322, 0.607], ["Ga", 0.1672, 0.6665, 0.5637], ["Ga", 0.333, 0.0005, 0.5634], ["Ga", 0.167, 0.1668, 0.5642], ["Ga", 0.3338, 0.4996, 0.5648], ["Ga", 0.5, 0.8326, 0.5633], ["Ga", 0.499, 0.3335, 0.5644], ["Ga", 0.6662, 0.6653, 0.5644], ["Ga", 0.8335, 0.0001, 0.5637], ["Ga", 0.6667, 0.1667, 0.5632], ["Ga", 0.8338, 0.501, 0.5639], ["Ga", 0.9985, 0.8329, 0.5638], ["Ga", 0.0002, 0.3333, 0.5639], ["N", 0.0, 0.5, 0.5497], ["N", 0.1667, 0.8333, 0.5497], ["N", 0.0, 0.0, 0.5497], ["N", 0.1667, 0.3333, 0.5497], ["N", 0.3333, 0.6667, 0.5497], ["N", 0.3333, 0.1667, 0.5497], ["N", 0.5, 0.5, 0.5497], ["N", 0.6667, 0.8333, 0.5497], ["N", 0.5, 0.0, 0.5497], ["N", 0.6667, 0.3333, 0.5497], ["N", 0.8333, 0.6667, 0.5497], ["N", 0.8333, 0.1667, 0.5497], ["Ga", 0.0, 0.5, 0.5064], ["Ga", 0.1667, 0.8333, 0.5064], ["Ga", 0.0, 0.0, 0.5064], ["Ga", 0.1667, 0.3333, 0.5064], ["Ga", 0.3333, 0.6667, 0.5064], ["Ga", 0.3333, 0.1667, 0.5064], ["Ga", 0.5, 0.5, 0.5064], ["Ga", 0.6667, 0.8333, 0.5064], ["Ga", 0.5, 0.0, 0.5064], ["Ga", 0.6667, 0.3333, 0.5064], ["Ga", 0.8333, 0.6667, 0.5064], ["Ga", 0.8333, 0.1667, 0.5064], ["N", 0.1667, 0.6667, 0.4922], ["N", 0.3333, 1.0, 0.4922], ["N", 0.1667, 0.1667, 0.4922], ["N", 0.3333, 0.5, 0.4922], ["N", 0.5, 0.8333, 0.4922], ["N", 0.5, 0.3333, 0.4922], ["N", 0.6667, 0.6667, 0.4922], ["N", 0.8333, 1.0, 0.4922], ["N", 0.6667, 0.1667, 0.4922], ["N", 0.8333, 0.5, 0.4922], ["N", 0.0, 0.8333, 0.4922], ["N", 1.0, 0.3333, 0.4922], ["Ga", 0.1667, 0.6667, 0.4489], ["Ga", 0.3333, 1.0, 0.4489], ["Ga", 0.1667, 0.1667, 0.4489], ["Ga", 0.3333, 0.5, 0.4489], ["Ga", 0.5, 0.8333, 0.4489], ["Ga", 0.5, 0.3333, 0.4489], ["Ga", 0.6667, 0.6667, 0.4489], ["Ga", 0.8333, 1.0, 0.4489], ["Ga", 0.6667, 0.1667, 0.4489], ["Ga", 0.8333, 0.5, 0.4489], ["Ga", 0.0, 0.8333, 0.4489], ["Ga", 1.0, 0.3333, 0.4489], ["N", 0.0, 0.5, 0.4347], ["N", 0.1667, 0.8333, 0.4347], ["N", 0.0, 0.0, 0.4347], ["N", 0.1667, 0.3333, 0.4347], ["N", 0.3333, 0.6667, 0.4347], ["N", 0.3333, 0.1667, 0.4347], ["N", 0.5, 0.5, 0.4347], ["N", 0.6667, 0.8333, 0.4347], ["N", 0.5, 0.0, 0.4347], ["N", 0.6667, 0.3333, 0.4347], ["N", 0.8333, 0.6667, 0.4347], ["N", 0.8333, 0.1667, 0.4347], ["Ga", 0.0, 0.5, 0.3913], ["Ga", 0.1667, 0.8333, 0.3913], ["Ga", 0.0, 0.0, 0.3913], ["Ga", 0.1667, 0.3333, 0.3913], ["Ga", 0.3333, 0.6667, 0.3913], ["Ga", 0.3333, 0.1667, 0.3913], ["Ga", 0.5, 0.5, 0.3913], ["Ga", 0.6667, 0.8333, 0.3913], ["Ga", 0.5, 0.0, 0.3913], ["Ga", 0.6667, 0.3333, 0.3913], ["Ga", 0.8333, 0.6667, 0.3913], ["Ga", 0.8333, 0.1667, 0.3913], ["N", 0.1667, 0.6667, 0.3772], ["N", 0.3333, 1.0, 0.3772], ["N", 0.1667, 0.1667, 0.3772], ["N", 0.3333, 0.5, 0.3772], ["N", 0.5, 0.8333, 0.3772], ["N", 0.5, 0.3333, 0.3772], ["N", 0.6667, 0.6667, 0.3772], ["N", 0.8333, 1.0, 0.3772], ["N", 0.6667, 0.1667, 0.3772], ["N", 0.8333, 0.5, 0.3772], ["N", 0.0, 0.8333, 0.3772], ["N", 1.0, 0.3333, 0.3772], ["H", 0.3333, 1.0, 0.3546], ["H", 0.1667, 0.1667, 0.3546], ["H", 0.3333, 0.5, 0.3546], ["H", 0.5, 0.8333, 0.3546], ["H", 0.6667, 0.6667, 0.3546], ["H", 0.6667, 0.1667, 0.3546], ["H", 0.8333, 0.5, 0.3546], ["H", 0.0, 0.8333, 0.3546], ["H", 1.0, 0.3333, 0.3546], ["Ga", 0.0038, 0.5009, 0.0009], ["Ga", 0.1685, 0.8353, 0.9993], ["Ga", 0.9989, 0.0035, 0.0009], ["Ga", 0.168, 0.333, 0.0015], ["Ga", 0.3357, 0.6661, 0.0002], ["Ga", 0.3324, 0.1687, 0.0026], ["Ga", 0.5024, 0.5028, 0.9995], ["Ga", 0.6689, 0.8351, 0.0006], ["Ga", 0.5013, 0.0001, 0.0002], ["Ga", 0.6675, 0.3353, 0.002], ["Ga", 0.8369, 0.6677, 0.0002], ["Ga", 0.831, 0.1669, 0.9995], ["N", 0.1697, 0.67, 0.0141], ["N", 0.3344, 0.9997, 0.0143], ["N", 0.1663, 0.1671, 0.0159], ["N", 0.3356, 0.5006, 0.0147], ["N", 0.501, 0.8337, 0.0141], ["N", 0.5009, 0.3367, 0.0147], ["N", 0.67, 0.6683, 0.0142], ["N", 0.8328, 0.0022, 0.0148], ["N", 0.6665, 0.1675, 0.0147], ["N", 0.8366, 0.5014, 0.0147], ["N", 0.0025, 0.8359, 0.0137], ["N", 0.9994, 0.3326, 0.0142], ["Ga", 0.1673, 0.6675, 0.0573], ["Ga", 0.3334, 0.9993, 0.0575], ["Ga", 0.1664, 0.1667, 0.0582], ["Ga", 0.3339, 0.5002, 0.0575], ["Ga", 0.5001, 0.8334, 0.0573], ["Ga", 0.5002, 0.3344, 0.0578], ["Ga", 0.6671, 0.6668, 0.0573], ["Ga", 0.8332, 0.0005, 0.0576], ["Ga", 0.6669, 0.1665, 0.0576], ["Ga", 0.834, 0.5005, 0.0577], ["Ga", 0.0005, 0.8337, 0.0571], ["Ga", 0.9995, 0.3328, 0.0574], ["N", 0.0, 0.5, 0.0717], ["N", 0.1667, 0.8333, 0.0717], ["N", 0.0, 0.0, 0.0717], ["N", 0.1667, 0.3333, 0.0717], ["N", 0.3333, 0.6667, 0.0717], ["N", 0.3333, 0.1667, 0.0717], ["N", 0.5, 0.5, 0.0717], ["N", 0.6667, 0.8333, 0.0717], ["N", 0.5, 0.0, 0.0717], ["N", 0.6667, 0.3333, 0.0717], ["N", 0.8333, 0.6667, 0.0717], ["N", 0.8333, 0.1667, 0.0717], ["Ga", 0.0, 0.5, 0.115], ["Ga", 0.1667, 0.8333, 0.115], ["Ga", 0.0, 0.0, 0.115], ["Ga", 0.1667, 0.3333, 0.115], ["Ga", 0.3333, 0.6667, 0.115], ["Ga", 0.3333, 0.1667, 0.115], ["Ga", 0.5, 0.5, 0.115], ["Ga", 0.6667, 0.8333, 0.115], ["Ga", 0.5, 0.0, 0.115], ["Ga", 0.6667, 0.3333, 0.115], ["Ga", 0.8333, 0.6667, 0.115], ["Ga", 0.8333, 0.1667, 0.115], ["N", 0.1667, 0.6667, 0.1292], ["N", 0.3333, 1.0, 0.1292], ["N", 0.1667, 0.1667, 0.1292], ["N", 0.3333, 0.5, 0.1292], ["N", 0.5, 0.8333, 0.1292], ["N", 0.5, 0.3333, 0.1292], ["N", 0.6667, 0.6667, 0.1292], ["N", 0.8333, 1.0, 0.1292], ["N", 0.6667, 0.1667, 0.1292], ["N", 0.8333, 0.5, 0.1292], ["N", 0.0, 0.8333, 0.1292], ["N", 1.0, 0.3333, 0.1292], ["Ga", 0.1667, 0.6667, 0.1726], ["Ga", 0.3333, 1.0, 0.1726], ["Ga", 0.1667, 0.1667, 0.1726], ["Ga", 0.3333, 0.5, 0.1726], ["Ga", 0.5, 0.8333, 0.1726], ["Ga", 0.5, 0.3333, 0.1726], ["Ga", 0.6667, 0.6667, 0.1726], ["Ga", 0.8333, 1.0, 0.1726], ["Ga", 0.6667, 0.1667, 0.1726], ["Ga", 0.8333, 0.5, 0.1726], ["Ga", 0.0, 0.8333, 0.1726], ["Ga", 1.0, 0.3333, 0.1726], ["N", 0.0, 0.5, 0.1867], ["N", 0.1667, 0.8333, 0.1867], ["N", 0.0, 0.0, 0.1867], ["N", 0.1667, 0.3333, 0.1867], ["N", 0.3333, 0.6667, 0.1867], ["N", 0.3333, 0.1667, 0.1867], ["N", 0.5, 0.5, 0.1867], ["N", 0.6667, 0.8333, 0.1867], ["N", 0.5, 0.0, 0.1867], ["N", 0.6667, 0.3333, 0.1867], ["N", 0.8333, 0.6667, 0.1867], ["N", 0.8333, 0.1667, 0.1867], ["Ga", 0.0, 0.5, 0.2301], ["Ga", 0.1667, 0.8333, 0.2301], ["Ga", 0.0, 0.0, 0.2301], ["Ga", 0.1667, 0.3333, 0.2301], ["Ga", 0.3333, 0.6667, 0.2301], ["Ga", 0.3333, 0.1667, 0.2301], ["Ga", 0.5, 0.5, 0.2301], ["Ga", 0.6667, 0.8333, 0.2301], ["Ga", 0.5, 0.0, 0.2301], ["Ga", 0.6667, 0.3333, 0.2301], ["Ga", 0.8333, 0.6667, 0.2301], ["Ga", 0.8333, 0.1667, 0.2301], ["N", 0.1667, 0.6667, 0.2443], ["N", 0.3333, 1.0, 0.2443], ["N", 0.1667, 0.1667, 0.2443], ["N", 0.3333, 0.5, 0.2443], ["N", 0.5, 0.8333, 0.2443], ["N", 0.5, 0.3333, 0.2443], ["N", 0.6667, 0.6667, 0.2443], ["N", 0.8333, 1.0, 0.2443], ["N", 0.6667, 0.1667, 0.2443], ["N", 0.8333, 0.5, 0.2443], ["N", 0.0, 0.8333, 0.2443], ["N", 1.0, 0.3333, 0.2443], ["H", 0.3333, 1.0, 0.2669], ["H", 0.1667, 0.1667, 0.2669], ["H", 0.3333, 0.5, 0.2669], ["H", 0.5, 0.8333, 0.2669], ["H", 0.6667, 0.6667, 0.2669], ["H", 0.6667, 0.1667, 0.2669], ["H", 0.8333, 0.5, 0.2669], ["H", 0.0, 0.8333, 0.2669], ["H", 1.0, 0.3333, 0.2669], ["Lu", 0.9995, 0.1873, 0.9341], ["Lu", 0.587, 0.9522, 0.8072], ["O", 0.0056, 0.5033, 0.6612], ["O", 0.5836, 0.2736, 0.72], ["Lu", 0.487, 0.7687, 0.8793], ["O", 0.3214, 0.1419, 0.6627], ["O", 0.94, 0.2604, 0.776], ["O", 0.6967, 0.8602, 0.7194], ["Lu", 0.4993, 0.1724, 0.9387], ["Lu", 0.0213, 0.67, 0.6888], ["Lu", 0.3822, 0.5462, 0.8129], ["O", 0.6815, 0.818, 0.8989], ["Lu", 0.8743, 0.6334, 0.7537], ["Lu", 0.266, 0.1149, 0.8137], ["Lu", 0.2366, 0.6584, 0.7457], ["O", 0.2723, 0.073, 0.724], ["O", 0.4167, 0.6648, 0.7213], ["O", 0.4982, 0.9475, 0.8964], ["Lu", 0.3253, 0.4999, 0.6876], ["O", 0.1358, 0.1607, 0.7829], ["O", 0.1523, 0.323, 0.6641], ["O", 0.1702, 0.8384, 0.9568], ["O", 0.6388, 0.0956, 0.7694], ["O", 0.8864, 0.7912, 0.8529], ["Lu", 0.4483, 0.3329, 0.7434], ["O", 0.4332, 0.4466, 0.8978], ["O", 0.8268, 0.1141, 0.8973], ["O", 0.1391, 0.3449, 0.9022], ["O", 0.8084, 0.1985, 0.7169], ["O", 0.3295, 0.1617, 0.962], ["Lu", 0.8862, 0.9652, 0.875], ["O", 0.1945, 0.5098, 0.787], ["Lu", 0.8453, 0.8571, 0.6879], ["O", 0.4018, 0.4734, 0.7693], ["O", 0.4361, 0.2621, 0.8463], ["O", 0.6058, 0.1092, 0.8391], ["O", 0.6764, 0.8339, 0.6604], ["O", 0.4565, 0.7534, 0.8328], ["O", 0.0116, 0.5143, 0.96], ["Lu", 0.4205, 0.026, 0.7546], ["O", 0.6012, 0.5717, 0.8161], ["Lu", 0.7515, 0.3017, 0.7482], ["Lu", 0.6621, 0.9855, 0.9323], ["Lu", 0.433, 0.0641, 0.8692], ["O", 0.4942, 0.9852, 0.7139], ["O", 0.7598, 0.5776, 0.902], ["O", 0.1337, 0.4602, 0.7205], ["Lu", 0.9851, 0.4612, 0.8017], ["O", 0.5076, 0.5217, 0.9586], ["O", 0.0075, 0.5561, 0.9], ["Lu", 0.1636, 0.0105, 0.9369], ["Lu", 0.7747, 0.7871, 0.814], ["O", 0.4583, 0.2249, 0.782], ["O", 0.8629, 0.4934, 0.7172], ["Lu", 0.798, 0.043, 0.7467], ["O", 0.3517, 0.6732, 0.6619], ["O", 0.289, 0.3319, 0.7182], ["O", 0.7882, 0.4446, 0.7839], ["Lu", 0.1777, 0.673, 0.9352], ["Lu", 0.1594, 0.3384, 0.7557], ["Lu", 0.6092, 0.3828, 0.8126], ["Lu", 0.0784, 0.9699, 0.7517], ["O", 0.3863, 0.8348, 0.7782], ["O", 0.8208, 0.1568, 0.9586], ["O", 0.8183, 0.1741, 0.6602], ["O", 0.0606, 0.0664, 0.9035], ["O", 0.4919, 0.9862, 0.6589], ["O", 0.0018, 0.0085, 0.6617], ["Lu", 0.8346, 0.4851, 0.936], ["Lu", 0.3234, 0.4825, 0.9338], ["O", 0.9561, 0.3242, 0.8414], ["O", 0.337, 0.1254, 0.903], ["O", 0.8301, 0.6649, 0.6651], ["O", 0.834, 0.6548, 0.9592], ["O", 0.2985, 0.6329, 0.8997], ["O", 0.6647, 0.3322, 0.6598], ["Lu", 0.1321, 0.4842, 0.8706], ["O", 0.6435, 0.5461, 0.7347], ["O", 0.2075, 0.7794, 0.7152], ["O", 0.105, 0.1082, 0.8443], ["O", 0.0774, 0.6157, 0.8377], ["Lu", 0.9996, 0.1803, 0.8173], ["O", 0.1508, 0.8286, 0.6589], ["Lu", 0.314, 0.9646, 0.6867], ["O", 0.9051, 0.8097, 0.7794], ["Lu", 0.9165, 0.6249, 0.8658], ["O", 0.6377, 0.2633, 0.8996], ["O", 0.0076, 0.0232, 0.9607], ["O", 0.9983, 0.085, 0.7255], ["Lu", 0.2143, 0.7895, 0.8079], ["O", 0.0627, 0.6499, 0.7733], ["Lu", 0.6445, 0.1622, 0.6843], ["Lu", 0.5852, 0.4088, 0.8811], ["O", 0.1695, 0.3298, 0.9611], ["O", 0.3248, 0.6508, 0.9596], ["Lu", 0.5742, 0.6829, 0.7495], ["O", 0.8067, 0.9951, 0.8308], ["O", 0.6641, 0.3386, 0.9611], ["O", 0.2228, 0.9553, 0.7814], ["O", 0.2471, 0.4071, 0.8438], ["Lu", 0.9791, 0.3356, 0.6867], ["Lu", 0.6821, 0.6775, 0.9351], ["Lu", 0.1702, 0.155, 0.6894], ["O", 0.9581, 0.7951, 0.7193], ["Lu", 0.2422, 0.2486, 0.8785], ["O", 0.5129, 0.0104, 0.9591], ["Lu", 0.5208, 0.8316, 0.688], ["Lu", 0.6707, 0.4793, 0.6891], ["O", 0.7538, 0.4316, 0.8489], ["Lu", 0.7688, 0.2298, 0.8676], ["O", 0.6744, 0.8378, 0.9598], ["O", 0.5002, 0.4931, 0.6662], ["O", 0.2758, 0.9502, 0.8394], ["O", 0.6739, 0.8545, 0.7802]]}, "definitions": "The barrier for holes is the channel's valence edge less the insulator's, and that for electrons is the insulator's conduction edge less the channel's. By our own rule, the glass's valence edge passes over one filled level for every 20 anions, which in oxides usually puts it 0.2 to 0.7 eV under the highest, and with nitrogen can put it further. Its conduction edge passes over up to as many empty levels that are spread over fewer than ten atoms.", "run_times": ["r²SCAN and HSE06 on the channel's crystal (4 atoms): 11 s on 16 vCPUs (Intel Xeon).", "melt, quench and vibrations of the glass with PET-MAD, 6 runs (100 atoms): 776 to 1,995 s each on 4 vCPUs (AMD EPYC, Intel Xeon).", "r²SCAN relaxation of the glass in the DFT code, 6 runs (100 atoms): 135 to 831 s each on 16 vCPUs (AMD EPYC).", "levels of the glass in the DFT code, once with HSE06 and twice with dielectric-dependent PBE0, 6 runs (100 atoms): 531 to 915 s each on 16 vCPUs (AMD EPYC, Intel Xeon).", "melt and quench of the insulator on the channel with PET-MAD, 10 runs (282 atoms): 927 to 1,490 s each on 16 vCPUs (AMD EPYC, Intel Xeon).", "r²SCAN relaxation of the stack in the DFT code, 10 runs (372 atoms): 522 to 784 s each on 16 vCPUs (AMD EPYC, Intel Xeon)."]}